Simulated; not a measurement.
{"formula": "Na2ICl", "space_group": "R-3m", "property": "effective masses", "method": {"name": "r²SCAN+rVV10 without spin–orbit coupling or phonons, as the bare bands' conductivity masses, averaged over each edge's carriers at 300 K", "program": "The DFT code and BoltzTraP2 26.3.1", "known_error": "In our tests against HSE06 with spin–orbit coupling, r²SCAN's mean masses were 8% off for the electrons of 12 semiconductors and 13% off for the holes of nine, which were mostly too light."}, "notes": ["A carrier's mass is the harmonic mean over directions.", "The distance to the next band is the least at one k-point, among the states within 0.1 eV of the edge.", "Spin–orbit coupling on its heavy atoms can change the masses markedly.", "Spin–orbit coupling splits a degenerate valence top, and can make the holes' density-of-states mass lighter.", "Values are capped at 50 mₑ. A heavier mass is only rough, and the interpolation's noise can make it far too light.", "The remaining notes are on the crystal's structure and ground state.", "The gap of a halide in r²SCAN+rVV10 is typically 25 to 35% too narrow, by our tests.", "With spin–orbit coupling a gap in r²SCAN+rVV10 is usually too narrow, so it needn't be nearer the real one than the gap without."], "structure": {"cell": {"a": 4.248, "c": 20.729}, "sites": [["Na", "6c", 0, 0, 0.2393], ["I", "3a", 0, 0, 0], ["Cl", "3b", 0, 0, 0.5]], "relaxed_in": "r²SCAN+rVV10", "starting_structure": "a calculated one from the Alexandria database"}, "values": {"electron_mass_mₑ": 0.38, "electron_masses_by_direction_mₑ": {"in the ab plane": 0.41, "along c": 0.33}, "electron_density_of_states_mass_mₑ": 0.37, "effective_density_of_conduction_states_at_300_K_per_cm3": 5.7e+18, "conduction_bottom_at": "Γ", "distance_to_the_next_conduction_band_eV": 2.05, "hole_mass_mₑ": 1.6, "hole_masses_by_direction_mₑ": {"in the ab plane": 1.1, "along c": "over 50"}, "hole_density_of_states_mass_mₑ": 4.4, "effective_density_of_valence_states_at_300_K_per_cm3": 2.4e+20, "valence_top_at": "Γ", "distance_to_the_next_valence_band_eV": 0.0}, "ground_state": {"method": "r²SCAN+rVV10", "program": "dft", "energy_above_hull_meV_per_atom": 36, "magnetic_order": "none"}, "notes_on_the_results": {"notes": ["Holes, whose edge lies at Γ: 1.05 mₑ in the ab plane and 100 along c, with a harmonic mean of 1.56. Their density-of-states mass, with all bands and valleys, is 4.45 mₑ. Two bands meet at the edge, to within 5 meV."]}, "run_times": {"this_property": ["r²SCAN+rVV10 single point with band energies, 6 runs (4 atoms, 108 k-points): from 4 s (bands at 58 k-points) to 12 s (bands at 320 k-points) on 4 vCPUs, summing to 50 s.", "BoltzTraP2, band interpolation and Boltzmann transport (4 atoms, 3 bands, 517 irreducible k-points): 25 s on 4 vCPUs (AMD EPYC).", "Together these used 5.0 vCPU-minutes."]}}